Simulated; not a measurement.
{"molecule": "ReF3", "what": "How rhenium trifluoride ionises, takes up an electron and breaks into ions, in the gas", "formula": "F3Re", "about": "Each species is calculated as one molecule in vacuum, in its lowest form found. Molecules are chosen to fill series, and some have never been made.", "series": ["The ions of MF3, in the gas", "The ions of ReX3, in the gas", "The ions of ReOₙF3, in the gas", "The ions of ReFₙ, in the gas", "Ions by the loss of F from MF3, in the gas", "Ions by the loss of X from ReX3, in the gas", "Ions by the loss of F from ReOₙF3, in the gas", "Ions by the loss of F from ReFₙ, in the gas"], "method": {"program": "PySCF 2.15.1, with density fitting. Our own code converges most of its orbitals, by direct minimisation, moves the atoms, and does some of its sums in a faster order.", "structures": "Relaxed in ωB97X-D3(BJ) and def2-TZVP (def2-SVP on C and H past 12 atoms), with core potentials beyond Kr, and with diffuse s and p functions for an anion. Differences of its forces gave the harmonic vibrations. Hirshfeld's charges and spins rest on spherical, spin-restricted Hartree–Fock atoms in their ground configurations, with fractional fillings.", "search": "A neutral's shapes, conformers and spins were searched with the learned potential OrbMol-v2, and then with DFT. Each ion was relaxed in its likely spins, first in def2-SVP, from the neutral's structure, from forms that the potential proposed and, with up to 8 atoms, from stretched and bent ones. It's the lowest form that any start reached, even if its bonds changed. Other isomers weren't searched for, and may lie lower.", "energies": "Differences of single points on those structures, with all electrons and scalar relativity (X2C), in x2c-TZVPPall with diffuse s, p and d functions (on H, x2c-TZVPall with a diffuse s). Each electronic state is the lowest found in ωB97X-D3(BJ), and the other methods start from it. Open shells are unrestricted, and so is a singlet where that was found to lower it. The main method is ωB97M-V, whose VV10 term is added after convergence, and B2GP-PLYP is a double hybrid. Each species has the spin that is lowest in ωB97M-V, unless all three other functionals put another lower. PBE0, and r²SCAN more so, tend to spread a hole or an extra electron too widely, which makes such ions too stable. An anion counts only if it holds its electron, in ωB97M-V and at its own structure, since the energy of one that doesn't depends on the basis.", "CCSD(T)": "On BHandHLYP's determinant of the same state, in x2c-QZVPPall with diffuse s to f functions (on H, x2c-TZVPPall with diffuse s and p). The empty orbitals are cut to the natural ones with fillings over about 10⁻⁴, and MP2 adds the rest. The valence is correlated, with the outer core of groups 1 to 12 and the filled d shell of groups 13 and 14. It isn't extrapolated to a complete basis.", "shared_terms": "Every method's value includes the same spin–orbit shift, from two-component X2C with Boettger's screening, in a split-valence basis, with 30% exact and 70% non-collinear Slater exchange, whose spin part is scaled where a transition metal's spin would otherwise change. In tests that scaling itself lowered a state by up to 0.14 eV (2% of an ionisation energy), and which states had it isn't recorded. The shift can also miss much of a degenerate level's lowering, which matters most in small radicals of heavy metals. Adiabatic values and thresholds are for 0 K, with the same unscaled zero-point energies. Vertical ones have none. An affinity is positive where the anion lies below the neutral.", "neutrals_whose_search_was_refined_in_PBE0-D3(BJ)_in_dft": ["ReF3", "ReF2"]}, "checks_against_measurements": ["On 24 measured vertical ionisation energies of transition metals' compounds (d⁰ and d¹⁰ halides and oxides, metallocenes and two carbonyls), ωB97M-V is off by a mean of 0.22 eV (2.3%), which passes the limit of 5% that was set beforehand, as do its trends. It had no case like this one, so this counts as unchecked.", "On 23 measured adiabatic ionisation energies of transition metals' compounds (small oxides, carbonyls, Cp compounds and three monofluorides), ωB97M-V is off by a mean of 0.22 eV (2.9%), which passes the limit of 5% that was set beforehand, as do its trends. It had no case like this one, so this counts as unchecked.", "On 36 measured adiabatic electron affinities of transition metals' compounds (mostly oxides and carbonyls, with only two halides), ωB97M-V is off by a mean of 0.20 eV (9.8%), which passes the limit of 12% that was set beforehand, as do its trends. It had no case like this one, so this counts as unchecked.", "On 14 measured vertical detachment energies (two thirds of them of metal halides' closed-shell anions), ωB97M-V is off by a mean of 0.13 eV (2.7%), but that is too few to judge. It gave no value for 1 more. Its mean signed error is -2.0%, and its largest is 0.22 eV. Its differences between related molecules are 17% off, and 5 of the 5 that are clearly not zero have the right sign. The other methods' mean errors are PBE0-D3(BJ) 11.1% on 14, r²SCAN-D4 15.0% on 14, B2GP-PLYP-D3(BJ) 5.4% on 14, CCSD(T) 1.2% on 14.", "On 16 measured thresholds of dissociative ionisation (of halomethanes, three hydrides and three carbonyls), ωB97M-V is off by a mean of 0.25 eV (2.1%), which passes the limit of 3% that was set beforehand, as do its trends. It had no case like this one, so this counts as unchecked.", "Vertical affinities and the other thresholds have no check of their own."], "check_of_the_search": "120 of these molecules, of up to 25 atoms, were drawn at random and calculated again from other starts, with twice the search. Of 63 main-group ones, 59 kept their ionisation energies and adiabatic affinity within 0.05 eV (about 0.5% of an ionisation energy), and in 1 a value changed by over 0.2 eV or only one search found the ion. Of 57 with a transition metal, 54 kept their ionisation energies and adiabatic affinity within 0.05 eV (about 0.5% of an ionisation energy), and in none a value changed by over 0.2 eV or only one search found the ion.", "check_in_a_second_code": "Psi4 1.11 repeated ωB97M-V's single points for 56 small molecules drawn at random, from its own first guess and with no search for the electronic state. Of 99 adiabatic ionisation energies and affinities, 88 agree within 0.02 eV (about 0.2% of an ionisation energy, or 1% of an affinity), and 9 differ by over 0.1 eV. In 8 of those Psi4's total energies are the higher, as they would be if it stopped in a higher state. The median difference is 0.3 meV. ", "doubts": ["Some of these results are doubtful; see the notes after them."], "ionisation": {"vertical_ionisation_energy": {"eV": {"ωB97M-V": 9.12, "PBE0-D3(BJ)": 8.93, "r²SCAN-D4": 8.86, "B2GP-PLYP-D3(BJ)": 9.02, "CCSD(T)": 9.02}, "agreement": "They agree on its sign, and span 0.26 eV (3% of ωB97M-V's).", "of_which_eV": {"spin–orbit": 0.06}}, "adiabatic_ionisation_energy": {"eV": {"ωB97M-V": 9.02, "PBE0-D3(BJ)": 8.81, "r²SCAN-D4": 8.77, "B2GP-PLYP-D3(BJ)": 8.94, "CCSD(T)": 8.96}, "agreement": "They agree on its sign, and span 0.25 eV (3% of ωB97M-V's).", "of_which_eV": {"zero-point": 0.01, "spin–orbit": 0.05}}, "the_ion's_relaxation_from_the_neutral's_structure_in_ωB97M-V_eV": -0.1, "the_orbital_that_is_emptied_in_ωB97M-V": {"percent_on": {"Re 5d": 67, "Re 6s": 31}, "rms_radius_Å": 1.4, "without_that_electron_it_is_a": "quartet"}}, "attachment": {"vertical_electron_affinity": {"eV": {"ωB97M-V": 0.89, "PBE0-D3(BJ)": 0.88, "r²SCAN-D4": 0.75, "B2GP-PLYP-D3(BJ)": 0.94, "CCSD(T)": 0.98}, "agreement": "They agree on its sign, and span 0.23 eV (26% of ωB97M-V's).", "of_which_eV": {"spin–orbit": 0.14}}, "adiabatic_electron_affinity": {"eV": {"ωB97M-V": 1.89, "PBE0-D3(BJ)": 1.83, "r²SCAN-D4": 1.75, "B2GP-PLYP-D3(BJ)": 1.88, "CCSD(T)": 1.97}, "agreement": "They agree on its sign, and span 0.22 eV (12% of ωB97M-V's).", "of_which_eV": {"zero-point": 0.03, "spin–orbit": -0.07}}, "anion's_vertical_detachment_energy": {"eV": {"ωB97M-V": 2.32, "PBE0-D3(BJ)": 2.11, "r²SCAN-D4": 2.11, "B2GP-PLYP-D3(BJ)": 2.27, "CCSD(T)": 2.26}, "agreement": "They agree on its sign, and span 0.21 eV (9% of ωB97M-V's).", "of_which_eV": {"spin–orbit": 0.0}}, "the_ion's_relaxation_from_the_neutral's_structure_in_ωB97M-V_eV": -1.18, "the_extra_electron's_orbital_in_the_relaxed_anion_in_ωB97M-V": {"percent_on": {"Re 5d": 50, "Re 6s": 47}, "rms_radius_Å": 1.7, "without_that_electron_it_is_a": "quintet"}}, "breaking": {"a_threshold_is": "The least energy that an electron has to bring, for two parts at rest in their lowest forms. An ion can appear later than that, since no barrier or rate of breaking is calculated, and attachment happens only at the molecule's resonances, which aren't calculated either. A negative threshold means that the step gives out energy. To break a bond into neutrals or an ion pair, an electron usually has to excite the molecule first, which can take several eV more than the energy given. Only the breaks that are listed were calculated, and another, such as one within a ligand or the loss of H2 or HX, may need less.", "breaks": [{"parts": [{"species": "ReF2", "name": "rhenium difluoride", "spins": {"ReF2": "sextet", "ReF2⁺": "quintet", "ReF2⁻": "quintet"}, "in_ωB97M-V_eV": {"adiabatic ionisation energy": 9.08, "adiabatic electron affinity": 2.09}}, {"species": "F", "name": "fluorine atom", "spins": {"F": "doublet", "F⁺": "triplet", "F⁻": "singlet"}, "in_ωB97M-V_eV": {"adiabatic ionisation energy": 17.43, "adiabatic electron affinity": 3.34}}], "thresholds": [{"bond dissociation energy at 0 K": "ReF3 → ReF2 + F", "eV": {"ωB97M-V": 4.82, "PBE0-D3(BJ)": 4.53, "r²SCAN-D4": 4.9, "B2GP-PLYP-D3(BJ)": 4.71, "CCSD(T)": 4.49}, "agreement": "They agree on its sign, and span 0.41 eV (9% of ωB97M-V's).", "of_which_eV": {"zero-point": -0.08, "spin–orbit": 0.13}}, {"dissociative ionisation": "e⁻ + ReF3 → ReF2⁺ + F + 2 e⁻", "eV": {"ωB97M-V": 13.91, "PBE0-D3(BJ)": 13.64, "r²SCAN-D4": 13.86, "B2GP-PLYP-D3(BJ)": 13.83, "CCSD(T)": 13.75}, "agreement": "They agree on its sign, and span 0.27 eV (2% of ωB97M-V's).", "of_which_eV": {"zero-point": -0.06, "spin–orbit": 0.06}, "dissociation_energy_of_ReF3⁺_into_these_in_ωB97M-V_eV": 4.89}, {"dissociative ionisation": "e⁻ + ReF3 → ReF2 + F⁺ + 2 e⁻", "eV": {"ωB97M-V": 22.25, "PBE0-D3(BJ)": 21.96, "r²SCAN-D4": 22.42, "B2GP-PLYP-D3(BJ)": 22.07, "CCSD(T)": 21.82}, "agreement": "They agree on its sign, and span 0.60 eV (3% of ωB97M-V's).", "of_which_eV": {"zero-point": -0.08, "spin–orbit": 0.13}, "dissociation_energy_of_ReF3⁺_into_these_in_ωB97M-V_eV": 13.23}, {"dissociative attachment": "e⁻ + ReF3 → ReF2⁻ + F", "eV": {"ωB97M-V": 2.73, "PBE0-D3(BJ)": 2.81, "r²SCAN-D4": 3.27, "B2GP-PLYP-D3(BJ)": 2.75, "CCSD(T)": 2.57}, "agreement": "They agree on its sign, and span 0.70 eV (26% of ωB97M-V's).", "of_which_eV": {"zero-point": -0.08, "spin–orbit": 0.14}, "dissociation_energy_of_ReF3⁻_into_these_in_ωB97M-V_eV": 4.62}, {"dissociative attachment": "e⁻ + ReF3 → ReF2 + F⁻", "eV": {"ωB97M-V": 1.49, "PBE0-D3(BJ)": 1.31, "r²SCAN-D4": 1.61, "B2GP-PLYP-D3(BJ)": 1.35, "CCSD(T)": 1.15}, "agreement": "They agree on its sign, and span 0.46 eV (31% of ωB97M-V's).", "of_which_eV": {"zero-point": -0.08, "spin–orbit": 0.13}, "dissociation_energy_of_ReF3⁻_into_these_in_ωB97M-V_eV": 3.37}, {"ion pair": "e⁻ + ReF3 → ReF2⁺ + F⁻ + e⁻", "eV": {"ωB97M-V": 10.57, "PBE0-D3(BJ)": 10.42, "r²SCAN-D4": 10.58, "B2GP-PLYP-D3(BJ)": 10.48, "CCSD(T)": 10.41}, "agreement": "They agree on its sign, and span 0.17 eV (2% of ωB97M-V's).", "of_which_eV": {"zero-point": -0.06, "spin–orbit": 0.06}}]}], "notes": ["In ωB97M-V the lowest dissociative ionisation here is e⁻ + ReF3 → ReF2⁺ + F + 2 e⁻, at 13.91 eV. It's the lowest in the other methods too.", "In ωB97M-V the lowest dissociative attachment here is e⁻ + ReF3 → ReF2 + F⁻, at 1.49 eV. It's the lowest in the other methods too."]}, "structures": [{"species": "ReF3", "spin": "triplet", "⟨S²⟩_in_ωB97M-V": 2.01, "spins_relaxed": ["singlet", "triplet", "quintet"], "electronic_energies_of_other_low_spins_over_this_one_eV": {"quintet": {"ωB97M-V": 0.28, "PBE0-D3(BJ)": 0.11, "r²SCAN-D4": 0.2, "B2GP-PLYP-D3(BJ)": 0.24}, "singlet": {"ωB97M-V": 0.4, "PBE0-D3(BJ)": 0.38, "r²SCAN-D4": 0.3, "B2GP-PLYP-D3(BJ)": 0.43, "note": "This is a mixture of spins (⟨S²⟩ is 1.03 in ωB97M-V), so the pure singlet's gap may differ much. It's probably about twice as large."}}, "in_ωB97X-D3(BJ)": {"parts": [{"part": "Re", "count": 1, "Hirshfeld_charge_e": 0.51, "Hirshfeld_spin": 1.75}, {"part": "F", "count": 3, "distances_Å": {"Re–F": 1.823}, "Hirshfeld_charge_e": -0.17, "Hirshfeld_spin": 0.09}], "angles_degrees": {"F–Re–F": [120]}, "zero_point_energy_eV": 0.168, "harmonic_wavenumbers_cm⁻¹": "170 172 173 731 731 735", "atoms_Å": "Re 0.000 0.000 0.000; F -0.419 0.876 -1.543; F -1.230 -0.123 1.341; F 1.649 -0.752 0.199"}}, {"species": "ReF3⁺", "spin": "quartet", "⟨S²⟩_in_ωB97M-V": 3.76, "spins_relaxed": ["doublet", "quartet"], "starts_relaxed": {"by the learned potential": 36, "by DFT": 14}, "in_ωB97X-D3(BJ)": {"parts": [{"part": "Re", "count": 1, "Hirshfeld_charge_e": 1.18, "Hirshfeld_spin": 2.63}, {"part": "F", "count": 3, "distances_Å": {"Re–F": 1.79}, "Hirshfeld_charge_e": -0.06, "Hirshfeld_spin": 0.12}], "angles_degrees": {"F–Re–F": [120]}, "zero_point_energy_eV": 0.183, "harmonic_wavenumbers_cm⁻¹": "151 184 189 807 808 808", "atoms_Å": "Re 0.000 0.000 0.000; F -1.306 0.548 -1.094; F 1.674 -0.163 -0.613; F -0.365 -0.383 1.710"}}, {"species": "ReF3⁻", "spin": "quartet", "⟨S²⟩_in_ωB97M-V": 3.77, "spins_relaxed": ["doublet", "quartet", "sextet"], "electronic_energies_of_other_low_spins_over_this_one_eV": {"sextet": {"ωB97M-V": 0.41, "PBE0-D3(BJ)": 0.24, "r²SCAN-D4": 0.33, "B2GP-PLYP-D3(BJ)": 0.39}}, "starts_relaxed": {"by the learned potential": 54, "by DFT": 22}, "in_ωB97X-D3(BJ)": {"parts": [{"part": "Re", "count": 1, "Hirshfeld_charge_e": -0.01, "Hirshfeld_spin": 2.67}, {"part": "F", "count": 2, "distances_Å": {"Re–F": 1.929}, "Hirshfeld_charge_e": -0.33, "Hirshfeld_spin": 0.12}, {"part": "F", "count": 1, "distances_Å": {"Re–F": 1.923}, "Hirshfeld_charge_e": -0.32, "Hirshfeld_spin": 0.08}], "angles_degrees": {"F–Re–F": [83, 138, 139]}, "zero_point_energy_eV": 0.139, "harmonic_wavenumbers_cm⁻¹": "94 175 252 544 574 601", "atoms_Å": "Re 0.000 0.000 0.000; F -0.962 0.960 -1.369; F -1.627 0.261 1.005; F 1.727 -0.812 0.238"}}], "notes_on_the_results": {"doubts": ["ωB97M-V is 0.43 eV from CCSD(T) for e⁻ + ReF3 → ReF2 + F⁺ + 2 e⁻, so the main value is unsure."]}, "run_times": ["ωB97X-D3(BJ) relaxations of a neutral species, with its vibrations, and its single points in four functionals and with spin–orbit coupling, and its ions at that structure, its Hartree–Fock orbitals and its dipole in small fields, in PySCF, 3 runs (1 to 4 atoms): 14 to 1,207 s each on 4 vCPUs (AMD EPYC).", "CCSD(T) in a quadruple-zeta basis, in PySCF, 6 runs (4 atoms): 210 to 755 s each on 16 vCPUs (AMD EPYC, Intel Xeon).", "search over the ions' shapes, conformers and spins, with the learned potential OrbMol-v2, 2 runs (3 to 4 atoms): 36 to 42 s each on 4 vCPUs (AMD EPYC).", "ωB97X-D3(BJ) relaxations of a cation, with its vibrations, and its single points in four functionals and with spin–orbit coupling, in PySCF, 3 runs (1 to 4 atoms): 10 to 632 s each on 4 vCPUs (AMD EPYC).", "ωB97X-D3(BJ) relaxations of an anion, with its vibrations, and its single points in four functionals and with spin–orbit coupling, in PySCF, 3 runs (1 to 4 atoms): 13 to 1,222 s each on 4 vCPUs (AMD EPYC).", "CCSD(T) in a quadruple-zeta basis, in PySCF, 6 runs (3 atoms): 150 to 275 s each on 8 vCPUs (AMD EPYC, Intel Xeon).", "CCSD(T) in a quadruple-zeta basis, in PySCF, 3 runs (1 atoms): 7 to 8 s each on 4 vCPUs (AMD EPYC)."]}